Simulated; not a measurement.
{"formula": "Pd2Pt3Cu", "space_group": "C2/c", "property": "Bader charges", "method": {"name": "r²SCAN, with Bader's analysis of the density", "program": "our DFT code", "known_error": "In our tests on over 100 crystals, our DFT code's and VASP's mean charges of an element differed by 0.01 e in the median, and by about 0.3 e at most, in perchlorates, where our DFT code's match a calculation with all the electrons."}, "notes": ["A Bader charge is not an oxidation state: in a salt it's usually smaller, and in an alloy it also counts how the atoms share the space.", "Our own script averages the atoms' charges, and gives any maximum of the density on a bond between two like atoms of a non-metal or metalloid to those atoms.", "Electrons between the atoms, as in an electride, count as an atom's unless the density has a maximum there.", "The values leave out spin–orbit coupling."], "caution": "The crystal's structure or ground state is in some doubt; see the notes after the results.", "structure": {"cell": {"a": 13.378, "b": 5.487, "c": 4.77, "beta": 90.22}, "sites": [["Pd", "8f", 0.1629, 0.1231, 0.0799], ["Pt", "4e", 0, 0.3668, 0.25], ["Pt", "8f", 0.1651, 0.3745, 0.5801], ["Cu", "4e", 0, 0.8737, 0.25]], "relaxed_in": "r²SCAN", "starting_structure": "a calculated one from the Alexandria database"}, "values": {"mean_charges_e": {"Pd": 0.05, "Pt": -0.16, "Cu": 0.39}, "mean_basin_volumes_Å3": {"Pd": 14.2, "Pt": 16.2, "Cu": 10.7}}, "ground_state": {"method": "r²SCAN", "program": "our DFT code", "energy_above_hull_meV_per_atom": 21, "magnetic_order": "none"}, "notes_on_the_results": {"notes": ["The remaining notes are on the crystal's structure and ground state.", "Another structure of this formula, one from OQMD in space group P-3m1, lies 8 meV per atom below the crystal."]}, "run_times": {"this_property": ["Our DFT code, r²SCAN single point with Bader charges (12 atoms, 540 k-points): 22 s on 16 vCPUs (Intel Xeon)."]}}